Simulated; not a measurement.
{"series": "Wet etching by HCl, with 3 further water molecules: M(NH₂)₃–NHM(NH₂)₃", "what_changes": "the element M", "about": "These values are gathered from the members' own records, and the series may have further members that aren't given here. A pair of members is compared in the methods that have both. The methods disagree on it if two put it in opposite orders, each by more than any stated margin, and it's otherwise too close to tell if one is within that margin. Signs are counted likewise. A percentage is null where the mean size is within the margin. Agreement between methods doesn't show that they're right.", "quantities": [{"quantity": "the free energy of the whole reaction with the neutral reagent, between separate molecules with no explicit water at 25 °C, in kJ/mol", "methods_and_checks": ["Each cluster is a free molecule, whose name gives the bond that breaks after a dash, or as atoms 1 and 2 of its SMILES, and one step's rate isn't a film's etch rate. The functionals' values are def2-TZVPD single points by PySCF 2.15.1, in SMD water unless another continuum is named, on B3LYP-D4's structures, which a learned potential proposed, and with B3LYP-D4's vibrations. Any CCSD(T) is Psi4 1.11's DLPNO, with MP2's correction to the basis limit and ωB97M-V's solvation. The separate reactants are the cluster alone, and the etchant with its waters, each at 1 mol/L but for water, which is pure.", "Against eight measured equilibria, ωB97M-V's net reactions are 28 kJ/mol (109%) too favourable for the four in which HF replaces a borate's OH, and 6 (47%) off on average for the rest."], "members": [{"member": "Ti(NH₂)₃–NHTi(NH₂)₃", "note": "The form of [NH2][Ti]([NH2])([NH2])[NH][Ti]([NH2])([NH2])[NH2] that is used has N(Ti)(Ti) and NH₃(Ti) in place of the named form's NH(Ti)(Ti) and NH₂(Ti), since none was found that is clearly lower by ωB97M-V.", "ωB97M-V": -95.5, "PBE0-D3(BJ)": -92.8, "r²SCAN-D4": -90.9, "LC-ωPBE-D3(BJ)": -95.3, "CCSD(T)": -59.7, "ωB97M-V in C-PCM": -93.9}, {"member": "Hf(NH₂)₃–NHHf(NH₂)₃", "ωB97M-V": -109.9, "PBE0-D3(BJ)": -112.4, "r²SCAN-D4": -112.2, "LC-ωPBE-D3(BJ)": -110.1, "CCSD(T)": -105.0, "ωB97M-V in C-PCM": -106.6}], "agreement": {"margin": 4.0, "all methods": {"on_each_member's_sign": {"agree": 2, "disagree": 0}, "on_each_pair's_order": {"agree": 1, "disagree": 0}}, "PBE0-D3(BJ) against ωB97M-V": {"on_each_member's_sign": {"agree": 2, "disagree": 0}, "on_each_pair's_order": {"agree": 1, "disagree": 0}, "mean_difference": 0.1, "mean_absolute_difference_as_percent_of_the_mean_size": 2.5, "mean_absolute_difference_in_changes_between_members_as_percent_of_their_mean_size": 36.1}, "r²SCAN-D4 against ωB97M-V": {"on_each_member's_sign": {"agree": 2, "disagree": 0}, "on_each_pair's_order": {"agree": 1, "disagree": 0}, "mean_difference": 1.15, "mean_absolute_difference_as_percent_of_the_mean_size": 3.4, "mean_absolute_difference_in_changes_between_members_as_percent_of_their_mean_size": 47.9}, "LC-ωPBE-D3(BJ) against ωB97M-V": {"on_each_member's_sign": {"agree": 2, "disagree": 0}, "on_each_pair's_order": {"agree": 1, "disagree": 0}, "mean_difference": 0.0, "mean_absolute_difference_as_percent_of_the_mean_size": 0.2, "mean_absolute_difference_in_changes_between_members_as_percent_of_their_mean_size": 2.8}, "CCSD(T) against ωB97M-V": {"on_each_member's_sign": {"agree": 2, "disagree": 0}, "on_each_pair's_order": {"agree": 1, "disagree": 0}, "mean_difference": 20.4, "mean_absolute_difference_as_percent_of_the_mean_size": 19.8, "mean_absolute_difference_in_changes_between_members_as_percent_of_their_mean_size": 214.6}, "ωB97M-V in C-PCM against ωB97M-V": {"on_each_member's_sign": {"agree": 2, "disagree": 0}, "on_each_pair's_order": {"agree": 1, "disagree": 0}, "mean_difference": 2.45, "mean_absolute_difference_as_percent_of_the_mean_size": 2.4, "mean_absolute_difference_in_changes_between_members_as_percent_of_their_mean_size": 11.8}}}]}